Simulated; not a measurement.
{"formula": "Y5In4", "space_group": "P6_3/mcm", "property": "orbital make-up of the electronic states", "method": {"name": "r²SCAN, with Löwdin's projections of the states", "program": "our DFT code", "known_error": "In our tests on 61 crystals, our DFT code and VASP agreed within 0.05 eV on a centre and 1 point on a share nine times in ten, but another choice of orbitals often changes a share by 10 to 60% of itself, and typically moves a centre by 0.1 eV, or by 0.3 for an early metal's d and 0.7 for a metal's p."}, "notes": ["Our DFT code projects the states on free atoms' orbitals, made orthogonal by Löwdin's method, and our own script averages over energy, so counts and shares are approximate.", "A shell's centre is the mean energy of the middle 80% of its filled states, over all its element's atoms, and its marks are the means around their 10% and 90% points. Its count includes its share of the bonds, so a formally empty shell has one too.", "Energies are from the Fermi level, and states are counted down to −17 eV. A shell may have gaps between its marks, so its centre is a mean and needn't be a level. Weight in a distant band can pull a mark far out, and the centre too.", "Densities of states are of both spins, and are converged to about 5%, except beside narrow peaks and in dips. Those at the Fermi level are averaged over about 0.1 eV, so beside a steep edge they take in its tail.", "The rest of the states lies in shells that aren't named, such as most elements' outer s, or in no orbital, as between the atoms. Most metals' empty p shells aren't projected on, so their neighbours' counts and shares take in part of that weight.", "The d shell of Y is wide enough to take in part of the neighbours' states, so its weight in the filled states and at the Fermi level can be too high.", "These states are calculated without spin–orbit coupling, which would split In 5p."], "caution": "The crystal's structure or ground state is in some doubt; see the notes after the results.", "structure": {"cell": {"a": 9.29, "c": 6.686}, "sites": [["Y", "4d", "1/3", "2/3", 0], ["Y", "6g", 0.2856, 0, 0.25], ["In", "2b", 0, 0, 0], ["In", "6g", 0.6252, 0, 0.25]], "relaxed_in": "r²SCAN", "starting_structure": "a calculated one from the Alexandria database"}, "values": {"filled_shells": {"Y 4d": {"electrons_per_atom": 2.0, "centre_eV": -1.62, "lower_mark_eV": -5.1, "upper_mark_eV": -0.3}, "In 5s": {"electrons_per_atom": 1.2, "centre_eV": -5.57, "lower_mark_eV": -6.9, "upper_mark_eV": -3.3}, "In 5p": {"electrons_per_atom": 2.3, "centre_eV": -1.7, "lower_mark_eV": -4.3, "upper_mark_eV": -0.6}}, "states_at_the_fermi_level_per_eV_per_atom": 0.59, "mean_states_per_eV_per_atom_in_ranges_from_the_fermi_level": {"−1.5 to 0 eV": 0.84, "−0.3 to 0 eV": 0.59, "0 to 0.3 eV": 0.82, "0 to 1.5 eV": 0.77}, "shares_at_the_fermi_level_percent": {"Y 4d": 73, "In 5p": 20, "In 5s": 1, "the rest": 5}, "states_at_the_fermi_level_per_eV_per_atom_of_its_element": {"Y 4d": 0.77, "In 5s": 0.016, "In 5p": 0.27}}, "ground_state": {"method": "r²SCAN", "program": "our DFT code", "energy_above_hull_meV_per_atom": 22, "magnetic_order": "ferromagnetic"}, "notes_on_the_results": {"notes": ["Within 1.5 eV of the Fermi level the density of states, per eV and atom and averaged over about 0.1 eV, is highest (1.19) at +0.55 eV. It stays above half of that from +0.03 to +1.08 eV. Within 1.5 eV of the Fermi level it is lowest (0.30) at +1.45 eV.", "The remaining notes are on the crystal's structure and ground state.", "DFT often gives a metal weak moments that the real one lacks, so this one's may not be real."]}, "run_times": {"this_property": ["Our DFT code, r²SCAN single point with density of states (18 atoms, 150 k-points, 640-point k-mesh for the density of states, spin-polarised): 84 s on 16 vCPUs (AMD EPYC)."]}}